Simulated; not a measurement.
{"formula": "ZnAl2Se4", "space_group": "I-4", "property": "phonon spectrum", "method": {"name": "harmonic phonons by finite displacements in r²SCAN", "program": "The DFT code for the forces and phonopy 4.13 for the interpolation, with our own scripts for the force constants and sums", "known_error": "In our tests of r²SCAN on insulators without moments, the highest optical frequency at Γ, without any longitudinal shift, was typically 1.3% from the measured one (91 crystals) and the entropy at 298 K 1.2% (62), with nine in ten within about 6 and 4%, but one soft polar mode was 30% too low."}, "notes": ["The force constants are from frozen waves at 4 distinct wavevectors, on a superlattice that is at least 11 Å across.", "The LO–TO splitting is from Born charges and ε∞ found by perturbation theory with r²SCAN.", "The optical frequencies at Γ are without the shift of the longitudinal modes.", "The sums over the modes are given whether or not the crystal survives to each temperature, and leave out anharmonicity and thermal expansion.", "An instability between the calculated wavevectors could be missed, as could a weak one to a uniform strain.", "The Debye temperature is that of a Debye spectrum with the same mean frequency, and can lie far from the usual one, which rests on the sound waves.", "The dispersion's lines are in the reciprocal axes of the conventional cell, and run from Γ up to the wave that doubles the primitive cell. A point with * is interpolated, which is least sure for the lowest branches, and can make a real mode imaginary. At ζ = 0 the longitudinal modes have their shift for that direction.", "Wavevectors q are in the reciprocal axes of the conventional cell.", "The remaining notes are on the crystal's structure and ground state.", "The gap in r²SCAN is typically 20 to 30% too narrow, by our tests."], "caution": "The crystal's structure or ground state is in some doubt; see the notes after the results.", "structure": {"cell": {"a": 5.571, "c": 10.909}, "sites": [["Zn", "2a", 0, 0, 0], ["Al", "2b", 0, 0, 0.5], ["Al", "2c", 0, 0.5, 0.25], ["Se", "8g", 0.2385, 0.2511, 0.6313]], "relaxed_in": "r²SCAN", "starting_structure": "a measured one from the Crystallography Open Database"}, "values": {"has_imaginary_modes": false, "highest_frequency_cm-1": 399, "optical_frequencies_at_gamma_cm-1": [85, 85, 103, 126, 126, 138, 140, 187, 194, 194, 213, 215, 324, 336, 336, 368, 368, 378], "highest_longitudinal_frequency_at_gamma_cm-1": 399, "frequencies_at_zone_boundary_cm-1": {"q = (1/2, 0, 1/2)": [55, 72, 76, 84, 97, 99, 108, 122, 136, 153, 165, 193, 201, 210, 214, 325, 335, 358, 360, 374, 398], "q = (1/2, 1/2, 0)": [56, 61, 69, 70, 83, 83, 104, 115, 142, 170, 186, 194, 197, 206, 216, 322, 350, 355, 367, 374, 393], "q = (0, 0, 1)": [67, 67, 80, 84, 84, 102, 102, 103, 117, 151, 184, 194, 194, 206, 216, 329, 329, 364, 386, 394, 394]}, "dispersion_cm-1": {"(ζ, 0, 0)": {"ζ = 0": [0, 0, 0, 85, 87, 103, 126, 127, 138, 140, 187, 194, 204, 213, 215, 324, 336, 347, 368, 378, 399], "ζ = 1/4*": [39, 44, 54, 81, 92, 98, 121, 123, 137, 142, 182, 193, 209, 211, 213, 323, 337, 350, 370, 371, 398], "ζ = 1/2*": [62, 69, 75, 80, 94, 101, 113, 120, 134, 150, 172, 189, 201, 211, 215, 325, 336, 357, 361, 373, 398], "ζ = 3/4*": [68, 74, 79, 80, 89, 100, 105, 112, 126, 155, 178, 187, 196, 211, 214, 330, 334, 359, 373, 386, 397], "ζ = 1": [67, 67, 80, 84, 84, 102, 102, 103, 117, 151, 184, 194, 194, 206, 216, 329, 329, 364, 386, 394, 394]}, "(ζ, ζ, 0)": {"ζ = 0": [0, 0, 0, 85, 87, 103, 126, 127, 138, 140, 187, 194, 204, 213, 215, 324, 336, 347, 368, 378, 399], "ζ = 1/8*": [24, 32, 44, 85, 88, 99, 122, 124, 138, 141, 184, 194, 205, 213, 216, 323, 337, 349, 370, 374, 397], "ζ = 1/4*": [45, 61, 73, 81, 83, 93, 110, 119, 139, 146, 184, 192, 204, 213, 214, 322, 340, 353, 367, 376, 391], "ζ = 3/8*": [56, 67, 73, 75, 82, 90, 97, 117, 141, 159, 189, 192, 199, 209, 215, 322, 345, 358, 364, 377, 390], "ζ = 1/2": [56, 61, 69, 70, 83, 83, 104, 115, 142, 170, 186, 194, 197, 206, 216, 322, 350, 355, 367, 374, 393]}, "(0, 0, ζ)": {"ζ = 0": [0, 0, 0, 85, 85, 103, 126, 126, 140, 141, 187, 194, 194, 213, 221, 336, 336, 364, 368, 368, 388], "ζ = 1/4*": [22, 22, 33, 85, 85, 101, 123, 123, 133, 146, 189, 194, 194, 208, 223, 334, 334, 364, 373, 373, 388], "ζ = 1/2*": [42, 42, 61, 85, 85, 98, 116, 116, 126, 150, 193, 194, 194, 199, 223, 332, 332, 364, 382, 382, 387], "ζ = 3/4*": [59, 59, 77, 85, 85, 98, 107, 107, 120, 151, 188, 194, 194, 201, 219, 330, 330, 364, 387, 391, 391], "ζ = 1": [67, 67, 80, 84, 84, 102, 102, 103, 117, 151, 184, 194, 194, 206, 216, 329, 329, 364, 386, 394, 394]}}, "density_of_states": {"bin_width_cm-1": 20, "percent_of_modes": [0, 1, 5, 11, 13, 8, 5, 5, 4, 10, 12, 0, 0, 0, 0, 0, 8, 6, 8, 6]}, "mean_frequency_cm-1": 196, "mean_frequency_by_element_cm-1": {"Zn": 141, "Al": 314, "Se": 151}, "debye_temperature_of_the_mean_frequency_K": 377, "widest_gap_cm-1": 97, "branch_groups": [{"branches": 15, "range_cm-1": [0, 224], "kinetic_energy_percent": {"Se": 73, "Zn": 20}}, {"branches": 6, "range_cm-1": [321, 399], "kinetic_energy_percent": {"Al": 82, "Se": 18}}], "zero_point_energy_meV_per_atom": 36.5, "vibrational_free_energy_meV_per_atom": {"50 K": 36, "100 K": 32, "200 K": 14, "298 K": -15, "600 K": -144, "1000 K": -374}, "vibrational_entropy_J_per_K_mol_atoms": {"50 K": 3.8, "100 K": 11.3, "200 K": 23.5, "298 K": 32.2, "600 K": 48.7, "1000 K": 61.3}, "isochoric_heat_capacity_J_per_K_mol_atoms": {"50 K": 7.3, "100 K": 14.3, "200 K": 20.6, "298 K": 22.7, "600 K": 24.3, "1000 K": 24.7}, "isochoric_specific_heat_at_298_K_J_per_g_K": 0.365, "mean_on_site_force_constant_N_per_m": {"Zn": 94, "Al": 174, "Se": 138}, "rms_displacement_along_one_axis_at_298_K_Å": {"Zn": 0.112, "Al": 0.097, "Se": 0.098}, "rms_displacement_along_one_axis_at_0_K_Å": {"Zn": 0.049, "Al": 0.052, "Se": 0.043}, "rms_displacement_by_axis_at_298_K_Å": {"Zn": {"c": 0.115, "perpendicular to c": 0.11}, "Al": {"c": 0.095, "perpendicular to c": 0.099}, "Se": {"c": 0.098, "perpendicular to c": 0.098}}}, "ground_state": {"method": "r²SCAN", "program": "dft", "energy_above_hull_meV_per_atom": 0, "magnetic_order": "none"}, "notes_on_the_results": {"notes": ["The zone's boundary is listed only where a wave doubles the cell. The softest mode there has 67% of its kinetic energy on Se, 22% on Zn and 11% on Al.", "The remaining notes are on the crystal's structure and ground state.", "Only estimates put some other structures of this formula higher, so one may still be lower. They rest partly on a stored DFT result in the DFT code's r²SCAN+rVV10, shifted by a fit to the scale of the DFT code's r²SCAN, and partly on a structure that a learned potential relaxed, and DFT didn't."]}, "run_times": {"this_property": ["r²SCAN single point, 51 runs: from 13 s (7 atoms, 128 k-points) to 66 s (14 atoms, 64 k-points) on 4 vCPUs (AMD EPYC), summing to 34 min.", "r²SCAN DFPT permittivity and Born charges with their ground state (7 atoms, 5×5×5 k-mesh, further k-points of its own for the field's response): 19 s on 16 vCPUs (AMD EPYC).", "phonopy, phonon spectrum and thermal properties from given force constants (7 atoms): 3 s on 4 vCPUs (Intel Xeon).", "phonopy, phonon density of states from given force constants (7 atoms): 2 s on 4 vCPUs (Intel Xeon).", "phonopy, phonon dispersion from given force constants (7 atoms): 2 s on 4 vCPUs (Intel Xeon).", "Together these used 2.4 vCPU-hours."]}}